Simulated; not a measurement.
{"subject": "A step of wet etching: the Si–O bond of Si(OH)₃–OAl(OH)₃⁻, attacked in water by HF with H₃O⁺, with 3 further water molecules", "context": "The cluster is a free molecule that stands for one site of a silicate of Al, with no lattice to hold it. A metal starts with at most four neighbours here, fewer than it has in many solids, and so may react far more easily than its film. Its levels include its uptake of water, which is taken to be fast, so they aren't like for like with a nonmetal's. It can take up only the case's own few waters, which it shares with any second metal, so it may still have too few. The etchant is met in acidified HF. Clusters and etchants are crossed systematically, so this needn't be a workable etch, and one step's rate isn't a film's etch rate.", "cluster_smiles": "[OH][Al-]([OH])([OH])[O:2][Si:1](O)(O)O", "etchant_smiles": "[FH:3].[OH3+]", "numbered_atoms": "1 is the centre, 2 leaves it, and 3 or an atom like it attacks. Protons on N, O, S and halogens are free to move, so the names are of the starting forms.", "total_charge": 0, "method": {"search": "A learned potential (OrbMol-v2), with a correction for the solvent that we fitted to DFT, searched at random for the complexes, intermediates and saddles, with protons passing directly or by way of the other molecules. It kept only paths on which the named etchant breaks the named bond, though a water may bind the centre too, and which leave the cluster's other bonds whole. So an attack by another of the molecules, on another bond or on a capping group may be faster. It also left out structures with a further bridge to a metal, which can be much lower. Most of that search ran on a quicker network that we taught to copy the potential, which then refined the lowest. A second search tried more of the waters on each metal, and other ways of sharing them and their protons, at the minima and saddles of the likelier paths, and a third did so again at those that then seemed to decide the barrier. DFT converged those that seemed clearly lower, and ωB97M-V chose among them. B3LYP-D4 binds each of a metal's ligands about 10 kJ/mol more weakly than ωB97M-V. That, and its liking for H₃O⁺, were then allowed for in choosing those forms, the paths and the side wells. All structures are closed shells, so no path by way of radicals, or of the solid's own electrons and holes, was searched.", "structures_and_vibrations": "B3LYP-D4 in PySCF, in a C-PCM continuum of water with SMD's radii (but at least 2 Å for metals), then converged the lowest candidates, followed each saddle downhill to both its ends by relaxations in short steps, and gave the vibrations, by differences of its forces. Its basis is def2-SVP on H to F, and def2-TZVP on heavier atoms without the main groups' f functions, with diffuse functions on N, chalcogens and halogens. Every structure, vibration and energy here is from DFT or beyond. ", "energies": "Final energies are single points by PySCF, in the def2-TZVPD basis with density fitting, in SMD's continuum of water at 25 °C, with SMD18's radii for Br and I and at least 2 Å for each metal. Elements past Kr have def2's scalar-relativistic core potentials, and there is no other relativity, no spin–orbit coupling and no counterpoise correction. The second continuum is C-PCM, with 1.2 times the van der Waals radii (1.32 Å for H, and at least 2.4 Å for metals) and no surface tensions. The values in a vacuum are on the same structures. There most ions with two or more negative charges don't bind their last electrons, which only the basis holds in. CCSD(T) is a composite estimate of its basis limit in a vacuum, with ωB97M-V's solvation energy added: Hartree–Fock in quadruple zeta, MP2's correlation extrapolated from triple and quadruple zeta (both by PySCF), and Psi4's DLPNO-CCSD(T) less its local MP2 in triple zeta, with its normal cut-offs, but for a tight one on pairs and looser ones on triples. The bases are jun-cc-pV(n+d)Z for H, B to F and Al to Cl, cc-pwCVnZ for the d block, and aug-cc-pwCVnZ less its highest diffuse shell for the heavier p block, with core potentials from Cu on. The d block's outer cores and the heavier p block's d shells are correlated, and other cores are frozen. On 14 small reactions of ours, the local approximation was 0.014 eV (0.6% of their mean size) from canonical CCSD(T) on average, and at most 0.04 eV (3%), and bound every complex a little too weakly.", "charges_and_bond_orders": "Charges, Wiberg's bond orders (both in intrinsic atomic orbitals) and frontier levels are ωB97M-V's in SMD. Atoms are numbered by their lines in that point's own structure, and angles are in degrees.", "free_energies": "A free energy adds to each method's energy the zero-point and thermal terms of a rigid rotor and harmonic oscillator, with Grimme's free-rotor entropy for soft modes, at 1 mol/L. Each state is the lowest arrangement that was found for it, with no symmetry number or entropy of conformers, so values are for one bond. Changes of conformer and of hydrogen bonds, the moves of protons away from an intermediate's centre or within the reactants' and products' complexes, and a metal's uptake of water are all taken to be fast.", "barriers_and_rates": "The barrier is the largest rise in free energy along the path, from the separate reactants, their complex, or any intermediate that is reached before that rise's top. B3LYP-D4, with estimated thermal terms, judges which minima off the path are so reached. But where such a minimum seemed deep enough to raise the barrier, and its way in lay within about 30 kJ/mol of that top, ωB97M-V at 25 °C settles it for all methods. Every method's barrier is along the path that is lowest by ωB97M-V, which needn't be its own lowest. Rates are Eyring's, with no tunnelling or recrossing. The continuum is that of pure water at 25 °C at every temperature, which is a rough stand-in for a hot or concentrated bath, and its own entropy is counted in the energy. Bringing molecules together costs a gas's entropy here, so a barrier from the separate reactants probably grows too fast with temperature, by roughly 15 kJ/mol in 100 K, and these rates give no reliable activation energy."}, "known_errors": "These calculations missed their check against measurements, in every method. On 31 measured rates of molecules in water, ωB97M-V's barriers are 13 kJ/mol (17%) off on average, which is over a hundredfold in rate. It orders 49 of 53 clearly different pairs of molecules' rates rightly, but its differences are about as far off as the measured ones are large. Against 19 etch rates of Si, Ge and their compounds, each taken as one site's barrier, it's 27 kJ/mol (30%) off, and orders only 16 of 21 clear pairs rightly, so it doesn't predict selectivities. Its 22 activation energies are 30 kJ/mol (51%) too low on average. No molecule tested an oxidation, fluoride's attack on Si, or any bond of Si or Ge but Si–O, and nothing tested HfO₂, ZrO₂, a low-k film or any III–V compound but AlN. For Si–O bonds, ωB97M-V's barriers are 13 kJ/mol (19%) too high on average for four methylsiloxanes with H₃O⁺ and OH⁻, but 30 (30%) too low against six etch rates of silica. In our own tests, three new searches in place of the one, with an earlier and less thorough way of following them up, moved 102 barriers by 4 kJ/mol (6%) on average, 13 of them by over 10, and by at most 26. Converging and vibrating the structures again in a triple-zeta basis on every atom moved 21 smaller cases' barriers by 1.2 kJ/mol (1.4%) on average, and by at most 4. The forces leave out the grid's response. Adding it, on a finer grid, moved 34 structures' free energies by 0.3 kJ/mol on average (0.4% of a typical barrier), and by at most 3.", "separate_reactants": {"about": "The zero of every level is the cluster alone at 1 mol/L, and the etchant together with its waters at 1 mol/L, each in the continuum. That leaves out the coming together of HF and H₃O⁺ from a dilute bath, whose free energy is +21 kJ/mol by ωB97M-V at 1 mol/L, from three waters round each. Its metal has taken up no more water there, so the other levels include any that it then binds.", "cluster": {"centre": "Si6", "centre's_charge": 1.94, "centre's_neighbours": [{"atoms": "Si6–O5", "group": "O(Al), which leaves", "length_ang": 1.606, "bond_order": 0.81, "charge": -1.09, "hydrogen_bonds_accepted": 0}, {"atoms": "Si6–O7", "group": "OH", "length_ang": 1.648, "bond_order": 0.72, "charge": -0.92, "hydrogen_bonds_accepted": 0, "angle_from_the_leaving_atom": 114}, {"atoms": "Si6–O8", "group": "OH", "length_ang": 1.651, "bond_order": 0.72, "charge": -0.92, "hydrogen_bonds_accepted": 0, "angle_from_the_leaving_atom": 112}, {"atoms": "Si6–O9", "group": "OH", "length_ang": 1.644, "bond_order": 0.74, "charge": -0.95, "hydrogen_bonds_accepted": 0, "angle_from_the_leaving_atom": 110}], "highest_filled_eV": -10.406, "lowest_empty_eV": 0.567}, "etchant_with_its_waters": {"molecules": "HF + H₃O⁺ + 3 H₂O", "highest_filled_eV": -12.274, "imaginary_modes_counted_as_real_per_cm": ["30i"]}}, "mechanism": "associative: the centre takes a new group, and the bond breaks afterwards", "lowest_path_found": [{"point": "the reactants' complex", "molecules": "AlSiH₁₂O₉⁺ + F⁻ + 2 H₂O", "free_energy_at_25_C_kJ_per_mol": {"ωB97M-V": -51.8, "PBE0-D3(BJ)": -37.6, "r²SCAN-D4": -49.1, "LC-ωPBE-D3(BJ)": -44.6, "ωB97M-V in C-PCM": -73.3}, "energy_without_thermal_terms_by_ωB97M-V_kJ_per_mol": -136.9, "centre": "Si6", "centre's_charge": 1.92, "centre's_neighbours": [{"atoms": "Si6–O5", "group": "O(Al), which leaves", "length_ang": 1.583, "bond_order": 0.85, "charge": -1.08, "hydrogen_bonds_accepted": 0}, {"atoms": "Si6–O7", "group": "OH", "length_ang": 1.633, "bond_order": 0.78, "charge": -0.95, "hydrogen_bonds_accepted": 0, "angle_from_the_leaving_atom": 114}, {"atoms": "Si6–O8", "group": "OH", "length_ang": 1.661, "bond_order": 0.68, "charge": -0.9, "hydrogen_bonds_accepted": 1, "angle_from_the_leaving_atom": 105}, {"atoms": "Si6–O9", "group": "OH", "length_ang": 1.659, "bond_order": 0.7, "charge": -0.9, "hydrogen_bonds_accepted": 1, "angle_from_the_leaving_atom": 112}]}, {"point": "saddle 1", "what": "Between the two ends of its descents, Si6–F10 forms.", "unstable_mode_per_cm": "116i", "that_mode_mostly_changes": ["Si6–F10"], "free_energy_at_25_C_kJ_per_mol": {"ωB97M-V": -10.8, "PBE0-D3(BJ)": 10.2, "r²SCAN-D4": -4.9, "LC-ωPBE-D3(BJ)": 0.8, "ωB97M-V in C-PCM": -29.7}, "energy_without_thermal_terms_by_ωB97M-V_kJ_per_mol": -105.4, "centre": "Si6", "centre's_charge": 1.88, "centre's_neighbours": [{"atoms": "Si6–O5", "group": "O(Al), which leaves", "length_ang": 1.6, "bond_order": 0.81, "charge": -1.08, "hydrogen_bonds_accepted": 0}, {"atoms": "Si6–O7", "group": "OH", "length_ang": 1.671, "bond_order": 0.71, "charge": -0.92, "hydrogen_bonds_accepted": 0, "angle_from_the_leaving_atom": 121}, {"atoms": "Si6–O8", "group": "OH", "length_ang": 1.688, "bond_order": 0.66, "charge": -0.9, "hydrogen_bonds_accepted": 1, "angle_from_the_leaving_atom": 119}, {"atoms": "Si6–O9", "group": "OH", "length_ang": 1.73, "bond_order": 0.58, "charge": -0.9, "hydrogen_bonds_accepted": 1, "angle_from_the_leaving_atom": 96}, {"atoms": "Si6–F10", "group": "F", "length_ang": 2.041, "bond_order": 0.28, "charge": -0.66, "hydrogen_bonds_accepted": 1, "angle_from_the_leaving_atom": 89}]}, {"point": "intermediate 1", "what": "an adduct", "molecules": "AlSiH₁₂O₉F + 2 H₂O", "free_energy_at_25_C_kJ_per_mol": {"ωB97M-V": -16.1, "PBE0-D3(BJ)": 3.0, "r²SCAN-D4": -12.2, "LC-ωPBE-D3(BJ)": -6.9, "ωB97M-V in C-PCM": -34.5}, "energy_without_thermal_terms_by_ωB97M-V_kJ_per_mol": -111.4, "centre": "Si6", "centre's_charge": 1.88, "centre's_neighbours": [{"atoms": "Si6–O5", "group": "O(Al), which leaves", "length_ang": 1.634, "bond_order": 0.74, "charge": -1.06, "hydrogen_bonds_accepted": 1}, {"atoms": "Si6–O7", "group": "OH", "length_ang": 1.679, "bond_order": 0.72, "charge": -0.92, "hydrogen_bonds_accepted": 0, "angle_from_the_leaving_atom": 122}, {"atoms": "Si6–O8", "group": "OH", "length_ang": 1.766, "bond_order": 0.53, "charge": -0.89, "hydrogen_bonds_accepted": 1, "angle_from_the_leaving_atom": 94}, {"atoms": "Si6–O9", "group": "OH", "length_ang": 1.704, "bond_order": 0.64, "charge": -0.9, "hydrogen_bonds_accepted": 1, "angle_from_the_leaving_atom": 115}, {"atoms": "Si6–F10", "group": "F", "length_ang": 1.821, "bond_order": 0.41, "charge": -0.63, "hydrogen_bonds_accepted": 1, "angle_from_the_leaving_atom": 91}]}, {"point": "saddle 2", "what": "Between the two ends of its descents, H16 moves from O3 to O14 and H29 moves from O14 to O9.", "unstable_mode_per_cm": "594i", "that_mode_mostly_changes": ["O3–H16", "O14–H16"], "free_energy_at_25_C_kJ_per_mol": {"ωB97M-V": -5.5, "PBE0-D3(BJ)": -7.3, "r²SCAN-D4": -15.2, "LC-ωPBE-D3(BJ)": -3.6, "ωB97M-V in C-PCM": -19.6}, "energy_without_thermal_terms_by_ωB97M-V_kJ_per_mol": -85.0, "centre": "Si6", "centre's_charge": 1.9, "centre's_neighbours": [{"atoms": "Si6–O5", "group": "O(Al), which leaves", "length_ang": 1.63, "bond_order": 0.73, "charge": -1.07, "hydrogen_bonds_accepted": 0}, {"atoms": "Si6–O7", "group": "OH", "length_ang": 1.68, "bond_order": 0.71, "charge": -0.92, "hydrogen_bonds_accepted": 0, "angle_from_the_leaving_atom": 120}, {"atoms": "Si6–O8", "group": "OH", "length_ang": 1.699, "bond_order": 0.65, "charge": -0.89, "hydrogen_bonds_accepted": 1, "angle_from_the_leaving_atom": 120}, {"atoms": "Si6–O9", "group": "OH", "length_ang": 1.77, "bond_order": 0.52, "charge": -0.87, "hydrogen_bonds_accepted": 1, "angle_from_the_leaving_atom": 93}, {"atoms": "Si6–F10", "group": "F", "length_ang": 1.808, "bond_order": 0.42, "charge": -0.64, "hydrogen_bonds_accepted": 1, "angle_from_the_leaving_atom": 91}], "other_changing_bonds": [{"atoms": "O3–H16", "length_ang": 1.208, "bond_order": 0.41}, {"atoms": "O9–H29", "length_ang": 1.478, "bond_order": 0.21}, {"atoms": "O14–H16", "length_ang": 1.208, "bond_order": 0.42}, {"atoms": "O14–H29", "length_ang": 1.044, "bond_order": 0.62}]}, {"point": "intermediate 2", "what": "an adduct", "molecules": "AlSiH₈O₇F + 4 H₂O", "free_energy_at_25_C_kJ_per_mol": {"ωB97M-V": -23.7, "PBE0-D3(BJ)": -19.0, "r²SCAN-D4": -23.8, "LC-ωPBE-D3(BJ)": -15.0, "ωB97M-V in C-PCM": -41.9}, "energy_without_thermal_terms_by_ωB97M-V_kJ_per_mol": -116.1, "centre": "Si6", "centre's_charge": 1.92, "centre's_neighbours": [{"atoms": "Si6–O5", "group": "O(Al), which leaves", "length_ang": 1.608, "bond_order": 0.78, "charge": -1.07, "hydrogen_bonds_accepted": 0}, {"atoms": "Si6–O7", "group": "OH", "length_ang": 1.661, "bond_order": 0.73, "charge": -0.91, "hydrogen_bonds_accepted": 0, "angle_from_the_leaving_atom": 121}, {"atoms": "Si6–O8", "group": "OH", "length_ang": 1.677, "bond_order": 0.68, "charge": -0.89, "hydrogen_bonds_accepted": 1, "angle_from_the_leaving_atom": 119}, {"atoms": "Si6–O9", "group": "OH₂", "length_ang": 1.981, "bond_order": 0.33, "charge": -0.7, "hydrogen_bonds_accepted": 0, "angle_from_the_leaving_atom": 88}, {"atoms": "Si6–F10", "group": "F", "length_ang": 1.72, "bond_order": 0.49, "charge": -0.62, "hydrogen_bonds_accepted": 1, "angle_from_the_leaving_atom": 97}]}, {"point": "saddle 3", "what": "Between the two ends of its descents, H26 moves from O12 to O5.", "unstable_mode_per_cm": "500i", "that_mode_mostly_changes": ["O5–H26", "O12–H26"], "free_energy_at_25_C_kJ_per_mol": {"ωB97M-V": -0.3, "PBE0-D3(BJ)": 2.4, "r²SCAN-D4": -5.2, "LC-ωPBE-D3(BJ)": 2.0, "ωB97M-V in C-PCM": -14.8}, "energy_without_thermal_terms_by_ωB97M-V_kJ_per_mol": -67.1, "centre": "Si6", "centre's_charge": 1.92, "centre's_neighbours": [{"atoms": "Si6–O5", "group": "O(Al), which leaves", "length_ang": 1.676, "bond_order": 0.64, "charge": -0.97, "hydrogen_bonds_accepted": 1}, {"atoms": "Si6–O7", "group": "OH", "length_ang": 1.659, "bond_order": 0.73, "charge": -0.91, "hydrogen_bonds_accepted": 0, "angle_from_the_leaving_atom": 119}, {"atoms": "Si6–O8", "group": "OH", "length_ang": 1.661, "bond_order": 0.72, "charge": -0.91, "hydrogen_bonds_accepted": 0, "angle_from_the_leaving_atom": 116}, {"atoms": "Si6–O9", "group": "OH₂", "length_ang": 1.881, "bond_order": 0.41, "charge": -0.72, "hydrogen_bonds_accepted": 0, "angle_from_the_leaving_atom": 91}, {"atoms": "Si6–F10", "group": "F", "length_ang": 1.721, "bond_order": 0.49, "charge": -0.62, "hydrogen_bonds_accepted": 1, "angle_from_the_leaving_atom": 92}], "other_changing_bonds": [{"atoms": "O5–H26", "length_ang": 1.254, "bond_order": 0.36}, {"atoms": "O12–H26", "length_ang": 1.171, "bond_order": 0.46}]}, {"point": "intermediate 3", "what": "an adduct", "molecules": "AlSiH₈O₇F + 4 H₂O", "free_energy_at_25_C_kJ_per_mol": {"ωB97M-V": -6.4, "PBE0-D3(BJ)": -4.1, "r²SCAN-D4": -9.8, "LC-ωPBE-D3(BJ)": -2.0, "ωB97M-V in C-PCM": -26.7}, "energy_without_thermal_terms_by_ωB97M-V_kJ_per_mol": -83.0, "centre": "Si6", "centre's_charge": 1.94, "centre's_neighbours": [{"atoms": "Si6–O5", "group": "OH(Al), which leaves", "length_ang": 1.826, "bond_order": 0.45, "charge": -0.88, "hydrogen_bonds_accepted": 0}, {"atoms": "Si6–O7", "group": "OH", "length_ang": 1.666, "bond_order": 0.72, "charge": -0.92, "hydrogen_bonds_accepted": 0, "angle_from_the_leaving_atom": 88}, {"atoms": "Si6–O8", "group": "OH₂", "length_ang": 1.733, "bond_order": 0.55, "charge": -0.74, "hydrogen_bonds_accepted": 0, "angle_from_the_leaving_atom": 87}, {"atoms": "Si6–O9", "group": "OH", "length_ang": 1.644, "bond_order": 0.76, "charge": -0.93, "hydrogen_bonds_accepted": 0, "angle_from_the_leaving_atom": 93}, {"atoms": "Si6–F10", "group": "F", "length_ang": 1.698, "bond_order": 0.51, "charge": -0.65, "hydrogen_bonds_accepted": 0, "angle_from_the_leaving_atom": 174}], "imaginary_modes_counted_as_real_per_cm": ["18i"]}, {"point": "saddle 4", "what": "Between the two ends of its descents, H19 moves from O8 to O13.", "unstable_mode_per_cm": "348i", "that_mode_mostly_changes": ["O13–H19", "O8–H19"], "free_energy_at_25_C_kJ_per_mol": {"ωB97M-V": -6.9, "PBE0-D3(BJ)": -5.5, "r²SCAN-D4": -11.8, "LC-ωPBE-D3(BJ)": -3.2, "ωB97M-V in C-PCM": -27.0}, "energy_without_thermal_terms_by_ωB97M-V_kJ_per_mol": -81.7, "note": "By ωB97M-V, with the thermal terms, it lies under a neighbouring minimum, and so is no barrier from that side.", "centre": "Si6", "centre's_charge": 1.93, "centre's_neighbours": [{"atoms": "Si6–O5", "group": "OH(Al), which leaves", "length_ang": 1.834, "bond_order": 0.44, "charge": -0.88, "hydrogen_bonds_accepted": 0}, {"atoms": "Si6–O7", "group": "OH", "length_ang": 1.668, "bond_order": 0.71, "charge": -0.92, "hydrogen_bonds_accepted": 0, "angle_from_the_leaving_atom": 87}, {"atoms": "Si6–O8", "group": "OH₂", "length_ang": 1.721, "bond_order": 0.57, "charge": -0.77, "hydrogen_bonds_accepted": 0, "angle_from_the_leaving_atom": 87}, {"atoms": "Si6–O9", "group": "OH", "length_ang": 1.646, "bond_order": 0.76, "charge": -0.94, "hydrogen_bonds_accepted": 0, "angle_from_the_leaving_atom": 93}, {"atoms": "Si6–F10", "group": "F", "length_ang": 1.701, "bond_order": 0.51, "charge": -0.65, "hydrogen_bonds_accepted": 0, "angle_from_the_leaving_atom": 175}], "other_changing_bonds": [{"atoms": "O8–H19", "length_ang": 1.145, "bond_order": 0.47}, {"atoms": "O13–H19", "length_ang": 1.28, "bond_order": 0.35}], "other_imaginary_modes_counted_as_real_per_cm": ["37i"]}, {"point": "intermediate 4", "what": "an adduct", "molecules": "AlSiH₁₀O₈F + 3 H₂O", "free_energy_at_25_C_kJ_per_mol": {"ωB97M-V": -26.9, "PBE0-D3(BJ)": -14.3, "r²SCAN-D4": -23.0, "LC-ωPBE-D3(BJ)": -18.6, "ωB97M-V in C-PCM": -48.1}, "energy_without_thermal_terms_by_ωB97M-V_kJ_per_mol": -121.9, "centre": "Si6", "centre's_charge": 1.92, "centre's_neighbours": [{"atoms": "Si6–O5", "group": "OH(Al), which leaves", "length_ang": 1.851, "bond_order": 0.42, "charge": -0.86, "hydrogen_bonds_accepted": 0}, {"atoms": "Si6–O7", "group": "OH", "length_ang": 1.682, "bond_order": 0.68, "charge": -0.88, "hydrogen_bonds_accepted": 1, "angle_from_the_leaving_atom": 87}, {"atoms": "Si6–O8", "group": "OH", "length_ang": 1.66, "bond_order": 0.71, "charge": -0.91, "hydrogen_bonds_accepted": 1, "angle_from_the_leaving_atom": 92}, {"atoms": "Si6–O9", "group": "OH", "length_ang": 1.68, "bond_order": 0.68, "charge": -0.88, "hydrogen_bonds_accepted": 1, "angle_from_the_leaving_atom": 88}, {"atoms": "Si6–F10", "group": "F", "length_ang": 1.708, "bond_order": 0.51, "charge": -0.65, "hydrogen_bonds_accepted": 0, "angle_from_the_leaving_atom": 177}]}, {"point": "saddle 5", "what": "Between the two ends of its descents, Si6–O5 breaks.", "unstable_mode_per_cm": "142i", "that_mode_mostly_changes": ["O5–Si6"], "free_energy_at_25_C_kJ_per_mol": {"ωB97M-V": -13.9, "PBE0-D3(BJ)": -9.6, "r²SCAN-D4": -12.3, "LC-ωPBE-D3(BJ)": -5.5, "ωB97M-V in C-PCM": -30.5}, "energy_without_thermal_terms_by_ωB97M-V_kJ_per_mol": -97.6, "centre": "Si6", "centre's_charge": 1.94, "centre's_neighbours": [{"atoms": "Si6–O5", "group": "OH(Al), which leaves", "length_ang": 2.257, "bond_order": 0.23, "charge": -0.93, "hydrogen_bonds_accepted": 0}, {"atoms": "Si6–O7", "group": "OH", "length_ang": 1.632, "bond_order": 0.77, "charge": -0.93, "hydrogen_bonds_accepted": 0, "angle_from_the_leaving_atom": 86}, {"atoms": "Si6–O8", "group": "OH", "length_ang": 1.648, "bond_order": 0.74, "charge": -0.91, "hydrogen_bonds_accepted": 0, "angle_from_the_leaving_atom": 83}, {"atoms": "Si6–O9", "group": "OH", "length_ang": 1.663, "bond_order": 0.7, "charge": -0.89, "hydrogen_bonds_accepted": 1, "angle_from_the_leaving_atom": 83}, {"atoms": "Si6–F10", "group": "F", "length_ang": 1.648, "bond_order": 0.55, "charge": -0.63, "hydrogen_bonds_accepted": 0, "angle_from_the_leaving_atom": 177}]}, {"point": "the products' complex", "molecules": "AlH₅O₄ + SiH₃O₃F + 4 H₂O", "free_energy_at_25_C_kJ_per_mol": {"ωB97M-V": -36.7, "PBE0-D3(BJ)": -41.3, "r²SCAN-D4": -40.3, "LC-ωPBE-D3(BJ)": -31.0, "ωB97M-V in C-PCM": -60.9}, "energy_without_thermal_terms_by_ωB97M-V_kJ_per_mol": -108.8, "centre": "Si6", "centre's_charge": 2.0, "centre's_neighbours": [{"atoms": "Si6–O5", "group": "OH(Al), which leaves", "length_ang": 3.539, "bond_order": 0, "charge": -0.94, "hydrogen_bonds_accepted": 1}, {"atoms": "Si6–O7", "group": "OH", "length_ang": 1.612, "bond_order": 0.8, "charge": -0.95, "hydrogen_bonds_accepted": 0}, {"atoms": "Si6–O8", "group": "OH", "length_ang": 1.612, "bond_order": 0.81, "charge": -0.95, "hydrogen_bonds_accepted": 0}, {"atoms": "Si6–O9", "group": "OH", "length_ang": 1.646, "bond_order": 0.71, "charge": -0.89, "hydrogen_bonds_accepted": 1}, {"atoms": "Si6–F10", "group": "F", "length_ang": 1.61, "bond_order": 0.62, "charge": -0.59, "hydrogen_bonds_accepted": 0}]}], "barrier": {"at_25_C_kJ_per_mol": {"ωB97M-V": 51.4, "PBE0-D3(BJ)": 47.8, "r²SCAN-D4": 44.2, "LC-ωPBE-D3(BJ)": 46.5, "ωB97M-V in C-PCM": 58.5}, "range_over_the_methods_kJ_per_mol": 14.3, "that_range_as_percent_of_ωB97M-V's_barrier": 28, "by_ωB97M-V_it_runs": "from the reactants' complex to saddle 3", "its_parts_by_ωB97M-V_kJ_per_mol": {"energy_in_a_vacuum": 85.6, "the_continuum": -15.8, "zero_point_energy": -14.6, "thermal_enthalpy": 0.7, "minus_T_times_entropy": -4.4}, "the_same_rise_by_the_structures'_B3LYP-D4_kJ_per_mol": 52.9}, "rates": [{"celsius": 25, "barrier_by_ωB97M-V_kJ_per_mol": 51.4, "log10_of_the_rate_per_second_with_1_mol_per_L_of_etchant_with_its_parts_together": {"ωB97M-V": 3.8, "PBE0-D3(BJ)": 4.4, "r²SCAN-D4": 5.1, "LC-ωPBE-D3(BJ)": 4.6, "ωB97M-V in C-PCM": 2.5}}, {"celsius": 80, "barrier_by_ωB97M-V_kJ_per_mol": 51.4, "log10_of_the_rate_per_second_with_1_mol_per_L_of_etchant_with_its_parts_together": {"ωB97M-V": 5.3, "PBE0-D3(BJ)": 5.6, "r²SCAN-D4": 6.1, "LC-ωPBE-D3(BJ)": 6.0, "ωB97M-V in C-PCM": 4.2}}], "another_path": {"mechanism": "associative: the centre takes a new group, and the bond breaks afterwards", "points": ["the reactants' complex", "saddle 1", "intermediate 1", {"point": "saddle 6", "what": "Between the two ends of its descents, H25 moves from O4 to O12 and H26 moves from O12 to O5.", "unstable_mode_per_cm": "750i", "that_mode_mostly_changes": ["O12–H26", "O5–H26"], "free_energy_at_25_C_kJ_per_mol": {"ωB97M-V": 5.0, "PBE0-D3(BJ)": 16.0, "r²SCAN-D4": -2.7, "LC-ωPBE-D3(BJ)": 8.3, "ωB97M-V in C-PCM": -14.2}, "energy_without_thermal_terms_by_ωB97M-V_kJ_per_mol": -81.5, "centre": "Si6", "centre's_charge": 1.91, "centre's_neighbours": [{"atoms": "Si6–O5", "group": "OH(Al), which leaves", "length_ang": 1.734, "bond_order": 0.56, "charge": -0.95, "hydrogen_bonds_accepted": 0}, {"atoms": "Si6–O7", "group": "OH", "length_ang": 1.672, "bond_order": 0.72, "charge": -0.92, "hydrogen_bonds_accepted": 0, "angle_from_the_leaving_atom": 92}, {"atoms": "Si6–O8", "group": "OH", "length_ang": 1.694, "bond_order": 0.65, "charge": -0.87, "hydrogen_bonds_accepted": 1, "angle_from_the_leaving_atom": 91}, {"atoms": "Si6–O9", "group": "OH", "length_ang": 1.71, "bond_order": 0.61, "charge": -0.85, "hydrogen_bonds_accepted": 2, "angle_from_the_leaving_atom": 90}, {"atoms": "Si6–F10", "group": "F", "length_ang": 1.753, "bond_order": 0.48, "charge": -0.66, "hydrogen_bonds_accepted": 0, "angle_from_the_leaving_atom": 178}], "other_changing_bonds": [{"atoms": "O4–H25", "length_ang": 1.086, "bond_order": 0.55}, {"atoms": "O5–H26", "length_ang": 1.149, "bond_order": 0.47}, {"atoms": "O12–H25", "length_ang": 1.385, "bond_order": 0.29}, {"atoms": "O12–H26", "length_ang": 1.293, "bond_order": 0.36}]}, "intermediate 4", "saddle 5", "the products' complex"], "barrier_at_25_C_kJ_per_mol": {"ωB97M-V": 56.8, "PBE0-D3(BJ)": 53.6, "r²SCAN-D4": 46.5, "LC-ωPBE-D3(BJ)": 52.9, "ωB97M-V in C-PCM": 59.1}}, "net_reaction": {"about": "That bond's reaction with the neutral reagent, between separate molecules in the continuum with no explicit water, each at 1 mol/L but for water, which is pure. Against eight measured equilibria, ωB97M-V's net reactions are 28 kJ/mol (109%) too favourable for the four in which HF replaces a borate's OH, and 6 (47%) off on average for the rest. Against the NBS tables (Wagman et al., J. Phys. Chem. Ref. Data 11, Suppl. 2, 1982), ωB97M-V in SMD hydrates a lone HF 14 kJ/mol (43%) too weakly, and a water 4 kJ/mol (16%) too strongly, which by itself makes the side with HF too high.", "smiles": "F + [OH][Al-]([OH])([OH])[O][Si](O)(O)O >> O[Si](O)(O)F + [OH][Al-]([OH])([OH])[OH]", "free_energy_at_25_C_kJ_per_mol": {"ωB97M-V": -10.3, "PBE0-D3(BJ)": -7.5, "r²SCAN-D4": -10.8, "LC-ωPBE-D3(BJ)": -8.1, "CCSD(T)": -10.2, "ωB97M-V in C-PCM": -0.2}, "energy_without_thermal_terms_by_ωB97M-V_kJ_per_mol": 7.0}, "other_saddles_or_held_points": {"about": "These are the structures' own B3LYP-D4 energies, with no thermal terms, above the reactants' complex. None is on the paths above.", "list": [{"between": ["the reactants' complex", "intermediate 4"], "is_a_saddle": true, "energy_kJ_per_mol": 83.5, "changing_bonds_ang": ["O–H 1.06", "Si–F 2.16", "O–H 1.45"]}]}, "starts_in_the_search": 9902, "series": ["Si(OH)₃ bound to a metal through O, in which what changes is the group that leaves", "Si(OH)₃–OAl(OH)₃⁻ with each etchant"], "structures_ang": {"the separate cluster": ["O 1.105 -1.327 -2.375", "Al 0.993 -0.065 -1.155", "O 2.656 0.481 -0.985", "O -0.158 1.234 -1.548", "O 0.311 -0.672 0.365", "Si -0.845 -0.169 1.360", "O -0.302 0.356 2.824", "O -1.900 -1.383 1.733", "O -1.627 1.117 0.699", "H 0.286 -1.773 -2.626", "H 2.823 1.187 -0.347", "H 0.060 1.892 -2.220", "H 0.039 -0.305 3.444", "H -2.213 -1.940 1.004", "H -1.228 1.368 -0.175"], "the reactants' complex": ["O 0.689 -1.915 -0.958", "Al 1.261 -0.113 -0.420", "O 1.741 1.751 0.052", "O 2.941 -0.482 -0.944", "O -0.417 0.245 0.111", "Si -1.927 0.454 -0.313", "O -2.881 -0.832 0.012", "O -1.884 0.812 -1.934", "O -2.600 1.787 0.411", "F -1.328 -2.878 0.195", "O 0.791 0.577 -2.261", "O 1.665 -0.725 1.407", "O -0.218 3.240 1.111", "O -0.276 -2.157 2.453", "H -0.116 -2.340 -0.501", "H 2.558 1.902 0.551", "H 3.407 0.229 -1.401", "H -2.362 -1.688 0.085", "H -2.697 0.976 -2.433", "H -3.118 1.653 1.218", "H 0.957 -1.289 1.853", "H -0.181 0.683 -2.407", "H 1.138 0.065 -3.008", "H 1.023 2.313 0.467", "H 2.507 -1.195 1.502", "H -0.720 -2.508 1.629", "H -0.258 4.133 0.737", "H -1.085 2.833 0.896", "H 1.374 -2.592 -1.056", "H 0.015 -2.939 2.947"], "saddle 1": ["O -1.032 -1.950 -1.962", "Al -1.288 -0.804 -0.303", "O -1.583 0.756 -1.489", "O -1.516 0.324 1.305", "O 0.455 -0.477 -0.389", "Si 1.912 -0.337 0.258", "O 3.148 -1.376 -0.174", "O 2.105 0.540 1.687", "O 2.444 0.960 -0.755", "F 1.424 -1.840 1.549", "O -0.915 -2.368 0.835", "O -3.030 -1.256 -0.290", "O 0.059 2.428 1.555", "O 0.365 2.546 -1.228", "H -0.129 -2.280 -2.096", "H -2.439 1.210 -1.449", "H -0.965 1.160 1.413", "H 3.106 -2.208 0.319", "H 1.921 -0.005 2.467", "H 3.295 1.355 -0.522", "H 0.873 1.889 1.696", "H 0.015 -2.246 1.220", "H -0.873 1.463 -1.439", "H -1.524 -2.552 1.566", "H -1.627 -2.710 -2.063", "H -3.634 -0.720 -0.817", "H 0.127 2.713 0.619", "H -2.433 0.551 1.520", "H 0.537 3.224 -1.898", "H 1.206 2.010 -1.134"], "intermediate 1": ["O -1.667 -1.710 -0.822", "Al -1.327 0.181 -0.388", "O -2.848 0.728 -1.184", "O -2.259 -0.070 1.359", "O 0.221 -0.303 0.429", "Si 1.581 -1.085 -0.028", "O 2.486 -2.002 1.049", "O 0.706 -2.526 -0.555", "O 2.083 -0.785 -1.628", "F 2.614 0.330 0.468", "O -0.322 0.415 -2.127", "O -0.154 0.302 2.977", "O 1.550 2.734 0.270", "O -0.968 2.050 0.053", "H -2.089 -1.895 -1.675", "H -1.440 2.713 -0.472", "H -1.666 0.074 2.145", "H 3.159 -1.481 1.510", "H 1.189 -3.140 -1.123", "H 2.739 -0.076 -1.694", "H 0.082 -0.449 3.541", "H 0.568 -0.018 -2.177", "H -3.516 0.051 -1.345", "H -0.805 0.180 -2.934", "H -3.046 0.482 1.486", "H 0.182 0.068 2.066", "H 1.743 3.221 1.085", "H 1.981 1.850 0.381", "H -0.765 -2.192 -0.808", "H -0.010 2.351 0.140"], "saddle 2": ["O -2.436 -1.657 -0.138", "Al -1.420 -0.277 -0.441", "O -1.973 0.881 -1.697", "O -1.364 0.737 1.086", "O 0.142 -0.771 -0.925", "Si 1.740 -0.587 -0.660", "O 2.855 -1.488 -1.535", "O 2.278 0.443 0.579", "O 1.859 0.743 -1.822", "F 1.724 -1.914 0.568", "O -0.992 -0.704 3.209", "O -0.591 -2.876 1.632", "O 0.551 2.492 1.002", "O -0.109 2.099 -2.627", "H -3.327 -1.530 0.215", "H -1.082 1.522 -2.200", "H -1.255 0.227 1.960", "H 3.067 -2.332 -1.110", "H 2.377 -0.011 1.429", "H 2.718 1.185 -1.867", "H 0.493 3.036 0.201", "H -0.847 -1.573 2.744", "H -2.759 1.430 -1.553", "H -1.783 -0.831 3.755", "H 0.239 -2.569 1.201", "H -1.302 -2.615 1.005", "H 1.270 1.831 0.819", "H -0.677 1.486 1.081", "H 0.724 1.554 -2.312", "H -0.119 2.066 -3.597"], "intermediate 2": ["O -2.378 -1.769 -0.078", "Al -1.462 -0.345 -0.517", "O -2.082 0.693 -1.791", "O -1.375 0.717 0.990", "O 0.138 -0.818 -0.958", "Si 1.706 -0.760 -0.604", "O 2.816 -1.576 -1.531", "O 2.256 0.418 0.456", "O 1.897 0.632 -2.000", "F 1.692 -1.972 0.617", "O -0.932 -0.591 3.197", "O -0.672 -2.891 1.780", "O 0.458 2.544 0.640", "O -0.059 2.406 -2.091", "H -3.301 -1.675 0.194", "H -0.892 1.854 -2.084", "H -1.232 0.253 1.881", "H 3.109 -2.410 -1.137", "H 2.393 0.092 1.358", "H 2.746 1.102 -2.022", "H 0.292 2.722 -0.312", "H -0.846 -1.499 2.799", "H -2.964 1.076 -1.693", "H -1.695 -0.638 3.793", "H 0.179 -2.665 1.354", "H -1.349 -2.608 1.116", "H 1.204 1.901 0.625", "H -0.712 1.484 0.929", "H 1.173 1.329 -2.050", "H -0.111 2.994 -2.860"], "saddle 3": ["O -1.749 -1.786 -0.727", "Al -1.591 -0.111 -0.188", "O -2.081 1.112 -1.340", "O -2.360 0.186 1.365", "O 0.201 0.083 -0.055", "Si 1.413 -0.553 -1.023", "O 2.808 -1.088 -0.301", "O 1.028 -0.803 -2.619", "O 0.762 -2.295 -0.739", "F 2.078 1.004 -1.329", "O 1.290 -3.250 1.673", "O 0.779 2.018 1.284", "O -1.445 2.395 2.508", "O -0.046 2.780 -2.152", "H -2.344 -2.003 -1.459", "H -0.802 2.212 -1.869", "H -2.403 -0.544 1.998", "H 3.508 -0.422 -0.246", "H 1.181 -0.035 -3.188", "H 0.980 -2.676 0.163", "H 1.462 1.783 1.935", "H 0.972 -4.158 1.800", "H -3.002 1.401 -1.373", "H 2.246 -3.299 1.838", "H -0.074 2.243 1.809", "H 0.531 1.080 0.629", "H -1.944 3.155 2.171", "H -1.887 1.584 2.119", "H -0.251 -2.293 -0.811", "H 0.742 2.281 -1.873"], "intermediate 3": ["O 1.614 2.568 -1.186", "Al 0.772 1.894 0.198", "O 1.561 2.170 1.739", "O -0.932 2.308 0.101", "O 0.807 0.073 0.116", "Si 0.722 -1.295 1.323", "O 1.663 -2.184 0.274", "O -0.991 -1.301 1.065", "O 1.318 -0.371 2.546", "F 0.503 -2.616 2.366", "O 0.756 1.659 -3.566", "O -2.623 -2.992 2.160", "O -2.164 0.071 -0.621", "O -0.066 -0.577 -2.326", "H 2.579 2.613 -1.148", "H 1.242 2.871 2.323", "H -1.194 3.173 -0.241", "H 1.798 -3.100 0.556", "H -1.523 -0.697 0.345", "H 1.484 0.587 2.355", "H -2.400 -3.192 3.084", "H 1.513 1.569 -4.164", "H 1.128 2.043 -2.724", "H 0.587 -0.245 -0.806", "H 0.179 -1.402 -2.772", "H -3.521 -2.622 2.196", "H -1.639 -0.186 -1.411", "H -1.821 0.985 -0.397", "H -1.598 -1.974 1.521", "H 0.248 0.168 -2.907"], "saddle 4": ["O 1.613 2.577 -1.177", "Al 0.773 1.885 0.199", "O 1.542 2.167 1.748", "O -0.938 2.275 0.087", "O 0.831 0.067 0.111", "Si 0.717 -1.309 1.320", "O 1.669 -2.196 0.275", "O -0.982 -1.301 1.046", "O 1.314 -0.385 2.546", "F 0.504 -2.634 2.365", "O 0.761 1.679 -3.564", "O -2.634 -2.976 2.208", "O -2.123 0.043 -0.617", "O -0.077 -0.560 -2.341", "H 2.578 2.631 -1.137", "H 1.209 2.864 2.330", "H -1.211 3.133 -0.263", "H 1.799 -3.113 0.558", "H -1.544 -0.668 0.276", "H 1.475 0.573 2.359", "H -2.408 -3.162 3.134", "H 1.521 1.579 -4.156", "H 1.132 2.059 -2.720", "H 0.615 -0.250 -0.810", "H 0.134 -1.379 -2.813", "H -3.531 -2.607 2.242", "H -1.601 -0.201 -1.418", "H -1.793 0.970 -0.393", "H -1.581 -1.956 1.521", "H 0.238 0.193 -2.913"], "intermediate 4": ["O -1.875 -0.897 0.972", "Al -0.134 -1.010 1.302", "O -0.066 -2.847 0.574", "O 0.844 -1.619 2.633", "O 0.717 -0.379 -0.221", "Si 0.228 0.751 -1.602", "O 0.738 -0.467 -2.643", "O -1.345 0.791 -1.073", "O 1.353 1.847 -1.006", "F -0.153 1.789 -2.904", "O -0.203 0.775 2.085", "O -0.140 -2.993 -2.047", "O -1.839 2.604 0.961", "O 2.122 1.956 1.596", "H -2.300 -1.707 0.661", "H 0.669 -3.400 0.882", "H 1.034 -0.991 3.342", "H 0.687 -0.232 -3.582", "H -1.632 0.130 -0.389", "H 1.426 2.659 -1.530", "H 1.521 -0.875 -0.440", "H 0.673 1.256 2.031", "H -0.114 -2.945 -0.429", "H -0.877 1.423 1.745", "H -1.043 -3.086 -2.389", "H 0.158 -2.094 -2.334", "H 2.199 2.884 1.864", "H -2.774 2.570 1.215", "H -1.790 2.128 0.101", "H 1.917 1.978 0.627"], "saddle 5": ["O -2.675 0.533 0.815", "Al -1.013 0.040 1.032", "O -0.813 -1.621 0.290", "O -0.360 -0.190 2.638", "O -0.163 1.241 0.059", "Si -0.720 1.927 -2.018", "O -2.273 1.722 -1.560", "O 0.097 3.288 -1.576", "O 0.144 0.583 -2.477", "F -1.037 2.425 -3.557", "O 1.466 -2.793 0.672", "O -1.410 -1.775 -2.254", "O 2.546 1.227 0.476", "O 2.239 -0.789 2.332", "H -3.395 -0.103 0.919", "H 0.060 -2.126 0.433", "H -0.500 0.513 3.288", "H -2.497 1.317 -0.683", "H 0.348 3.331 -0.642", "H 0.638 0.162 -1.757", "H 0.816 1.276 0.194", "H 1.397 -3.645 1.129", "H -1.078 -1.725 -0.681", "H 1.872 -2.171 1.329", "H -2.355 -1.634 -2.426", "H -0.967 -0.954 -2.557", "H 2.579 0.499 1.142", "H 3.014 0.881 -0.299", "H 1.304 -0.554 2.585", "H 2.736 -0.887 3.157"], "the products' complex": ["O -2.307 0.917 0.623", "Al -0.757 0.236 1.088", "O -0.622 -1.385 0.253", "O -0.528 -0.228 2.765", "O 0.433 1.358 0.461", "Si -1.188 2.212 -2.567", "O -2.560 1.893 -1.783", "O 0.027 2.759 -1.658", "O -0.794 0.867 -3.431", "F -1.508 3.374 -3.634", "O 1.373 -2.930 0.888", "O -1.257 -1.603 -2.256", "O 3.034 0.651 1.208", "O 1.959 -1.234 2.923", "H -3.112 0.451 0.892", "H -0.872 -1.471 -0.726", "H -0.656 0.454 3.439", "H -2.505 1.517 -0.846", "H 0.241 2.229 -0.812", "H 0.036 0.854 -3.933", "H 1.375 1.159 0.660", "H 2.082 -2.906 0.226", "H 0.155 -2.005 0.454", "H 1.717 -2.416 1.662", "H -2.201 -1.799 -2.363", "H -1.119 -0.743 -2.716", "H 3.511 0.173 0.514", "H 2.769 -0.042 1.857", "H 1.034 -0.868 2.996", "H 2.240 -1.475 3.818"], "saddle 6": ["O -1.482 -1.955 0.379", "Al -1.458 -0.009 0.038", "O -3.180 0.003 -0.494", "O -1.881 0.361 1.894", "O 0.378 -0.061 0.465", "Si 1.792 -0.873 -0.124", "O 2.746 -0.170 1.055", "O 1.056 -2.381 0.111", "O 1.608 -0.111 -1.644", "F 3.195 -1.701 -0.770", "O -0.985 -0.354 -1.849", "O 0.353 0.994 2.650", "O 0.986 2.563 -1.486", "O -1.238 1.930 -0.217", "H -2.075 -2.478 -0.183", "H -1.984 2.369 -0.653", "H -2.267 -0.383 2.380", "H 3.674 -0.438 1.006", "H 1.559 -3.145 -0.207", "H 2.253 -0.391 -2.311", "H 0.730 0.402 3.317", "H -1.492 0.136 -2.514", "H -3.814 0.251 0.190", "H -0.016 -0.213 -2.030", "H -0.964 0.647 2.401", "H 0.502 0.427 1.498", "H 1.626 3.027 -0.924", "H 1.333 1.644 -1.573", "H -0.554 -2.325 0.278", "H -0.400 2.235 -0.683"]}, "run_times": ["search by a learned potential (OrbMol-v2) plus a model of solvation (30 atoms): 851 s on 32 vCPUs (AMD EPYC).", "convergence of saddles, with the descents to their ends, by B3LYP-D4 in C-PCM water, in PySCF, 12 runs (30 atoms): 284 to 1,335 s each on 16 vCPUs (AMD EPYC, Intel Xeon).", "relaxation of the lowest candidates by B3LYP-D4 in C-PCM water, in PySCF, 11 runs (30 atoms): 84 to 774 s each on 16 vCPUs (AMD EPYC, Intel Xeon).", "search by a learned potential (OrbMol-v2) plus a model of solvation, 5 runs (15 to 30 atoms): 184 to 2,661 s each on 16 vCPUs (AMD EPYC, Intel Xeon).", "vibrations by B3LYP-D4 in C-PCM water, in PySCF, 18 runs (30 atoms): 591 to 1,913 s each on 32 vCPUs (AMD EPYC, Intel Xeon).", "def2-TZVPD single points in PySCF, in four functionals in SMD water, and in ωB97M-V also in C-PCM and a vacuum, 23 runs (30 atoms): 657 to 1,046 s each on 8 vCPUs (AMD EPYC, Intel Xeon).", "relaxation of the lowest candidates by B3LYP-D4 in C-PCM water, in PySCF (15 atoms): 170 s on 8 vCPUs (AMD EPYC).", "vibrations by B3LYP-D4 in C-PCM water, in PySCF (15 atoms): 213 s on 16 vCPUs (AMD EPYC).", "relaxation of the lowest candidates by B3LYP-D4 in C-PCM water, in PySCF, 8 runs (2 to 15 atoms): 12 to 165 s each on 4 vCPUs (AMD EPYC, Intel Xeon).", "vibrations by B3LYP-D4 in C-PCM water, in PySCF, 4 runs (2 to 15 atoms): 7 to 311 s each on 4 vCPUs (AMD EPYC, Intel Xeon).", "search by a learned potential (OrbMol-v2) plus a model of solvation, 3 runs (2 to 9 atoms): 11 to 176 s each on 4 vCPUs (AMD EPYC).", "def2-TZVPD single points in PySCF, in four functionals in SMD water, and in ωB97M-V also in C-PCM and a vacuum, 5 runs (2 to 15 atoms): 11 to 252 s each on 4 vCPUs (AMD EPYC)."]}